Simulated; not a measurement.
{"formula": "Nb5Ge3", "space_group": "I4/mcm", "property": "the formation energy and the cohesive energy", "method": {"name": "the RPA on formation and cohesion, starting from the crystal as relaxed in r²SCAN", "program": "VASP 6.6.1", "as_run": ["VASP calculated the energy by the RPA, with exact exchange, on r²SCAN's orbitals, for the structure that r²SCAN relaxed, and moved no atom."], "by_quantity": ["formation energy, cohesive energy: RPA"], "in_general": "Exact exchange plus correlation in the random-phase approximation (RPA), on r²SCAN's orbitals, for the relaxed crystal, its elements and most free atoms, without vibrations. It takes metals and magnets. In our tests it missed 41 measured formation enthalpies by 0.05 eV per atom on average, and r²SCAN by 0.07. Twelve light insulators' cohesive energies were 0.1 to 0.4 eV per atom below the measurements in Goldzak et al. (2022). VASP gives the exchange and correlation energies. In a second check, our DFT code repeats them for the crystal and most elements, but no free atom. Our own scripts combine and extrapolate runs with several cutoffs, k-meshes, boxes and frozen cores.", "caveats": ["The error is judged from the changes with the k-mesh and from tests against a second program. The cohesive energy's error also has an allowance for the free atoms, which is largest, and partly a guess, for an open d shell. Both errors leave out the RPA's own error.", "The RPA's orbitals, r²SCAN's and not PBEsol's, were chosen here partly because they matched measured energies and volumes slightly better, in tests that may have included this crystal."]}, "notes": ["VASP calculated the energy by the RPA, with exact exchange, on r²SCAN's orbitals, for the structure that r²SCAN relaxed, and moved no atom.", "The exact exchange has a correction for the frozen outer core of Ge, from separate runs with and without those shells in the valence.", "The error is judged from the changes with the k-mesh and from tests against a second program. The cohesive energy's error also has an allowance for the free atoms, which is largest, and partly a guess, for an open d shell. Both errors leave out the RPA's own error. Between two forms of one formula the elements cancel, which usually leaves an error of 0.01 to 0.025 eV per atom. The calculations went as far as 64 k-points for Nb₅Ge₃, with reduced cutoffs on the finest mesh."], "structure": {"cell": {"a": 10.188, "c": 5.138}, "sites": [["Nb", "4b", 0, 0.5, 0.25], ["Nb", "16k", 0.0758, 0.2222, 0], ["Ge", "4a", 0, 0, 0.25], ["Ge", "8h", 0.1654, 0.6654, 0]], "relaxed_in": "r²SCAN", "starting_structure": "a calculated one from the Materials Project"}, "values": {"formation_energy_by_the_RPA_in_eV_per_atom": -0.56, "cohesive_energy_by_the_RPA_in_eV_per_atom": 6.36}, "notes_on_the_results": {"notes": ["Formation energy by the RPA: −0.56 ± 0.03 eV per atom, from bcc Nb (space group Im-3m) and Ge (space group Fd-3m), whose energies were found beforehand. Solid Nb and Ge are as r²SCAN+rVV10 relaxed them.", "r²SCAN itself gives a formation energy of −0.542 eV per atom.", "Cohesive energy by the RPA: 6.36 ± 0.17 eV per atom, from free atoms, without zero-point motion. For comparison, it gives 7.0 ± 0.3 for bcc Nb and 3.87 for Ge, in eV per atom.", "r²SCAN itself gives a cohesive energy of 6.02 eV per atom."], "on_the_method": {"uncertainty_of_the_calculation": {"formation energy": "0.03 eV per atom", "cohesive energy": "0.17 eV per atom"}}}, "run_times": {"this_calculation": ["Choice of k-meshes: 1 s on 4 vCPUs (Intel Xeon).", "VASP, r²SCAN ground state (16 atoms, 648 k-points): 15 min on 16 vCPUs (AMD EPYC).", "VASP, RPA@r²SCAN total energy with its ground state (16 atoms, 2×2×2 k-mesh, 460 eV cutoff, all bands, 307 eV response cutoff): 6.0 h on 32 vCPUs (Intel Xeon).", "VASP, EXX@r²SCAN energy with its ground state, 2 runs (16 atoms, 4 k-points): 5.6 to 7.5 min each on 16 vCPUs (AMD EPYC).", "VASP, RPA@r²SCAN total energy at reduced cutoffs with its ground state, 3 runs (16 atoms, 380 eV cutoff, bands to 214 eV, 146 eV response cutoff): from 20 min (2×2×2 k-mesh) to 6.9 h (4×4×4 k-mesh) on 32 vCPUs, summing to 8.8 h.", "Together these used 483 vCPU-hours."]}}